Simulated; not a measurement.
{"step": "H2* → 2 H*", "covered_by": "I*, 5 in the cell, or 4.9 a nm²", "face": "IrAl(110)", "about": "Part of a network of reactions for the thermal atomic layer deposition of IrAl on itself. The slab was cut from the crystal at rev-vdW-DF2's lattice (a = 3.006 Å), and is 6.5 Å thick, with its lowest 50% of atoms held and Al and Ir outermost. In rev-vdW-DF2 it had the lowest surface energy, by only 1 to 3%, of 8 endings of 5 low-index faces that aren't polar, each in its smallest cell, at chemical potentials midway between those of the film's equilibria with its two neighbouring solids. In rev-vdW-DF2's tests of this slab with Cl, CO and an adatom, a finer k-mesh than the energies' moved an energy of adsorption by up to 0.04 eV (2.2%), a wider cell (where the site was the same) by 0.02 eV (1.0%), and more held layers by 0.08 eV (4.1%), where the percentages are of those energies' mean size.", "method": "Plane-wave PAW DFT in our DFT code. rev-vdW-DF2 made the structures and vibrations, from starts that learned potentials proposed, and r²SCAN+rVV10, optB88-vdW and RPBE are single points on those structures. optB88-vdW is close kin to rev-vdW-DF2, so their agreement shows little. RPBE has no dispersion, so it binds large fragments too weakly, to the slab and to each other. A star marks what is adsorbed. Energies are electronic, with no zero-point energy unless they say so. PET-MAD ran with D3 dispersion. The slab is Al32Ir32, with its lowest 32 atoms held, in a cell of 1.02 nm² by 25 Å, with a dipole correction. Its k-mesh is 2×2 shifted for structures and 3×3 for energies, which are extrapolated from a Gaussian smearing of 0.2 eV. Each energy had a search for lower electronic states. rev-vdW-DF2's also tested for a magnet, and the other methods have spin only where it found one. In a bond or a structure the slab's atoms are marked (s) and the layer's (l), and z is from the slab's highest atom under the layer alone. Atoms count as bonded within 1.22 times the sum of their covalent radii plus 0.1 Å, and hollows of different stacking aren't told apart. Wavenumbers are with the slab held still, so by the reduced mass the stretch of a bond to one of its atoms is too low, by up to about half where that atom is much the lighter. The layer is held still too, so the stretch of a heavy atom's bond to one of its light atoms can be several times too low. The layer's copies are spectators, and whatever the equation names is added to them. Every structure has that same count, which stay whole on the slab but are arranged anew, and its energy is taken against the layer alone, as its own search arranged it, which needn't be the lowest way. What is added can squeeze the spectators into the rest of a small cell, which can cost more than on a wide face at this coverage. Only a metal atom that is added, bare or in a complex, may bond to spectators, and not if one of its ligands is their like. Any other bond to one counts as another species, and so as another step. Whether such a layer would form, or last at a process's temperature, isn't tested here. Each reactant and product is at its lowest found, in a cell of its own with the whole layer. But H2* was sought by landing the free molecule, so a lower form may lie behind a barrier. A path may pass through such a form, and the values still count from the given one.", "the_layer_alone_in_rev-vdW-DF2": {"copies_by_their_bonds": {"I to 1 Al and 2 Ir": 3, "I to 1 Al and 1 Ir": 2}}, "search": "The learned potential PET-MAD began 18 scans and 40 guesses with the bonds half made, tried tops in 48 further arrangements of the spectators, and refined the lowest. DFT tried 3 of its lowest paths, and a lower one may exist. Moves between sites, of the spectators too, are taken to be faster than the step.", "known_errors": ["Against 15 barriers of small molecules on Ru, Rh, Ir and NiAl, derived from measurements (three are those of functionals that match molecular beams, one of them RPBE), the mean absolute error was 0.41 eV (46% of the mean size) in rev-vdW-DF2, 0.50 (55%) in r²SCAN+rVV10, 0.35 (39%) in optB88-vdW and 0.16 (18%) in RPBE. On average rev-vdW-DF2 put the 7 from the gas 0.56 eV (77%) too low, the 5 splittings on the surface 0.29 eV (31%) too low and the 3 recombinations 0.28 eV (22%) too high. In rev-vdW-DF2, 29 differences between them of over 0.2 eV (0.87 on average) were 58% off, and 86% had the right sign. So rev-vdW-DF2 missed our pass mark (0.2 eV and 25%, with differences under 50% off and 85% right in sign). RPBE met it. Trends between faces are barely tested. No measured case had a halogen, a precursor or a large ligand, or was on Mo or a silicide.", "That check is of clean faces. Among spectators only two values were checked, water's binding among O on Ru and CO's barrier to burning among O on Rh (with 0.44 of a layer, against the measured 0.5), and the mean absolute error was 0.18 eV (20% of the mean size) in rev-vdW-DF2, 0.33 (37%) in r²SCAN+rVV10, 0.18 (21%) in optB88-vdW and 0.27 (30%) in RPBE. These are too few for a pass.", "A lower arrangement may exist. A fragment that is no step's reactant has seldom had such a start.", "Of 161 random states and tops on covered faces, a search twice as long from another seed found one lower by over 0.1 eV for 29 (18%), by 1.12 eV at most, and only a higher one for 25. It found one for 1 of the 2 that had none.", "In 14 random cases with no spin in the narrower cells, VASP's r²SCAN+rVV10 gave the saddles' heights over their two ends within 0.008 eV of this program's on average (1.0% of their mean size), and 0.04 eV at worst."], "outcome": "The top is a saddle that was converged on DFT's forces, with a negative curvature along its mode. DFT relaxations from its two sides gave the structures before and after it. Those could stop at 0.05 eV/Å, so either may be a shelf and no true minimum.", "top_above_the_reactants_eV": {"covered": {"rev-vdW-DF2": 1.08, "r²SCAN+rVV10": 1.03, "optB88-vdW": 1.16, "RPBE": 1.29, "range": "0.26 eV, 23% of their mean size (0.13 eV without RPBE)"}, "clean": {"rev-vdW-DF2": 0.11, "r²SCAN+rVV10": 0.03, "optB88-vdW": 0.13, "RPBE": 0.21}}, "top_above_the_free_molecule_eV": {"covered": {"rev-vdW-DF2": 1.01, "r²SCAN+rVV10": 0.96, "optB88-vdW": 1.07, "RPBE": 1.33, "range": "0.37 eV, 34% of their mean size (0.11 eV without RPBE)", "signs": "agree"}, "clean": {"rev-vdW-DF2": 0.06, "r²SCAN+rVV10": -0.01, "optB88-vdW": 0.08, "RPBE": 0.22}}, "top_above_the_products_eV": {"covered": {"rev-vdW-DF2": 1.65, "r²SCAN+rVV10": 1.66, "optB88-vdW": 1.72, "RPBE": 1.68, "range": "0.07 eV, 4% of their mean size (0.07 eV without RPBE)"}, "clean": {"rev-vdW-DF2": 1.3, "r²SCAN+rVV10": 1.46, "optB88-vdW": 1.23, "RPBE": 1.25}}, "reaction_energy_eV": {"covered": {"rev-vdW-DF2": -0.57, "r²SCAN+rVV10": -0.62, "optB88-vdW": -0.55, "RPBE": -0.39, "range": "0.23 eV, 43% of their mean size (0.07 eV without RPBE)", "signs": "agree"}, "clean": {"rev-vdW-DF2": -1.2, "r²SCAN+rVV10": -1.43, "optB88-vdW": -1.09, "RPBE": -1.04}}, "rise_of_the_top_from_the_clean_face_eV": {"rev-vdW-DF2": 0.95, "r²SCAN+rVV10": 0.97, "optB88-vdW": 1.0, "RPBE": 1.12, "range": "0.17 eV, 17% of their mean size (0.05 eV without RPBE)", "signs": "agree"}, "rates": {"about": "By transition-state theory, at kT/h over the highest in free energy of the top and the two sides, with no tunnelling, diffusion or count of equivalent paths. Where two fragments meet, a constant is per site, and is to be multiplied by both coverages. The adsorbate's atoms vibrate harmonically on a rigid slab, with imaginary modes and those under 50 cm⁻¹ raised to that, which understates the entropy of what is loosely bound. They leave out the layer's own vibrations and the entropy of its arrangements.", "°C": [200, 300, 400], "forward": {"rev-vdW-DF2_zero_point_change_to_the_top_eV": -0.01, "rev-vdW-DF2_prefactor_over_the_top_at_300_°C_per_s": "8.2e+10", "log10_rate_constant_per_s": {"rev-vdW-DF2": [-0.4, 1.4, 2.7], "r²SCAN+rVV10": [0.1, 1.9, 3.1], "optB88-vdW": [-1.3, 0.7, 2.1], "RPBE": [-2.6, -0.4, 1.2], "range": [2.7, 2.3, 1.9], "range_without_RPBE": [1.4, 1.2, 1.0]}}, "backward": {"rev-vdW-DF2_zero_point_change_to_the_top_eV": -0.05, "rev-vdW-DF2_prefactor_over_the_top_at_300_°C_per_s": "3.5e+12", "log10_rate_constant_per_s": {"rev-vdW-DF2": [-4.5, -1.6, 0.5], "r²SCAN+rVV10": [-4.6, -1.6, 0.5], "optB88-vdW": [-5.2, -2.1, 0.1], "RPBE": [-4.8, -1.8, 0.3], "range": [0.7, 0.5, 0.4], "range_without_RPBE": [0.7, 0.5, 0.4]}}, "from_the_gas": {"about": "Of an ideal gas that is trapped at every collision, and then either leaves or takes this step, on 15 sites a nm². It assumes a free way to where the path begins, which may be a ready hole in the layer, so the real chance may be orders of magnitude lower.", "collisions_per_site_and_s_at_10_Pa": [57000.0, 52000.0, 48000.0], "log10_chance_per_collision_if_the_way_in_is_free": {"rev-vdW-DF2": [-12.8, -10.9, -9.6], "r²SCAN+rVV10": [-12.3, -10.5, -9.2], "optB88-vdW": [-13.4, -11.4, -10.0], "RPBE": [-16.2, -13.7, -12.0], "range": [3.9, 3.2, 2.8], "range_without_RPBE": [1.1, 0.9, 0.8]}}}, "in_rev-vdW-DF2": {"apart": {"H2*": "it lies clear of the slab", "H*": "H to 1 Ir"}, "along_the_path": {"before": {"eV_against_the_top_on_the_structures_mesh": -1.01, "parting_H1–H2_Å": 0.76, "bonded": "it lies clear of the slab"}, "top": {"eV_against_the_top_on_the_structures_mesh": 0.0, "parting_H1–H2_Å": 1.16, "bonded": "H to 1 Al and 1 Ir; H to 1 Al"}, "after": {"eV_against_the_top_on_the_structures_mesh": -0.32, "parting_H1–H2_Å": 2.21, "bonded": "H to 1 Al and 1 Ir; H to 1 Al"}}, "at_the_top": {"bonds_to_the_slab_Å": {"H1–Ir(s)": [1.83], "H1–Al(s)": [1.83], "H2–Al(s)": [1.73]}, "bader_charge_e": -0.5, "bader_charges_e": {"H1": -0.05, "H2": -0.46}, "work_function_eV": {"the_layer_alone": 4.8, "with_it": 4.87}, "wavenumbers_cm-1": "1038i 514 782 958 1256 1459", "to_the_nearest_spectators_Å": ["H1–I(l) 2.71", "H2–I(l) 3.18", "H2–I(l) 3.75"], "structure_Å": "H1 0.00 0.00 1.12; H2 0.22 -0.99 1.69; Al(s) 0.16 -1.46 0.03; Ir(s) -0.73 1.06 -0.18; I(l) -1.85 1.58 2.33; I(l) 3.16 0.15 2.08; I(l) -0.25 -4.69 2.12"}}, "notes": ["On the clean face, the saddle's mode hardly changes the reacting H–H distance, so it's mainly another motion, such as a turn, a slide or an approach to the slab.", "The two faces' tops are bound in unlike ways, so their difference includes a change of path."], "doubts": ["Some of these results are doubtful; see the notes after them."], "notes_on_the_results": {"doubts": ["On PET-MAD 8 of 56 starts of H2* broke up, so it may split where it reaches the slab, as most of those starts put it in a ready hole in the layer. Its state is only the lowest that stayed whole.", "On PET-MAD 17 of 40 starts of H2* on the clean face broke up, so it may split as it lands. Its state is only the lowest that stayed whole."]}, "run_times": ["a search for a fragment's layers with the learned potential PET-MAD (74 atoms): 1,020 s on 16 vCPUs (AMD EPYC).", "anneals by molecular dynamics, and relaxations with a learned potential, and not DFT (69 atoms): 111 s on one shared H100.", "relaxations with a learned potential, and not DFT (69 atoms): 1 s on one shared H100.", "rev-vdW-DF2 relaxation of a slab in our DFT code, 5 runs (69 atoms): 45 to 62 s each on 16 vCPUs (AMD EPYC).", "rev-vdW-DF2 single point on a slab in our DFT code, with a search for lower electronic states, 4 runs (69 to 71 atoms): 26 to 453 s each on 16 vCPUs (AMD EPYC, Intel Xeon).", "a search for a fragment's poses with the learned potential PET-MAD (66 atoms): 129 s on 16 vCPUs (AMD EPYC).", "a search for a step's saddles with the learned potential PET-MAD, 2 runs (66 to 71 atoms): 1,173 to 1,571 s each on 16 vCPUs (AMD EPYC).", "a search for a fragment's poses among spectators with the learned potential PET-MAD (71 atoms): 144 s on 16 vCPUs (Intel Xeon).", "rev-vdW-DF2 search for a saddle and its ends in our DFT code, with the learned potential PET-MAD choosing the steps (71 atoms): 892 s on 16 vCPUs (Intel Xeon).", "r²SCAN+rVV10 single point on a slab in our DFT code, with a search for lower electronic states, 2 runs (69 to 71 atoms): 95 to 172 s each on 16 vCPUs (AMD EPYC).", "optB88-vdW single point on a slab in our DFT code, with a search for lower electronic states, 2 runs (69 to 71 atoms): 56 to 63 s each on 16 vCPUs (AMD EPYC, Intel Xeon).", "RPBE single point on a slab in our DFT code, with a search for lower electronic states, 2 runs (69 to 71 atoms): 23 to 26 s each on 16 vCPUs (AMD EPYC).", "rev-vdW-DF2 force constants of an adsorbate by finite differences in our DFT code (71 atoms): 118 s on 16 vCPUs (AMD EPYC)."]}